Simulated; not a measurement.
{"formula": "Sc3FeGa5", "space_group": "Amm2", "property": "magnetocrystalline anisotropy and orbital moments", "method": {"name": "r²SCAN with spin–orbit coupling, in the projected form, by second variation, summed by tetrahedra", "program": "dft", "known_error": "On 20 ferromagnetic metals in our tests, given their measured structures and orders, it had the measured easy direction for 16 and the anisotropy constant within a factor of two for 10, but another order can reverse its sign. r²SCAN has no unique form for spins that can tilt. On 60 random magnets with small cells, in the DFT code but with smearing, older PAW data and coarser k-meshes, the spin–orbit part in its multicollinear form, which we trust less, differed from the projected form's by a median of 21%, and had the other sign for 6. In the projected form, second variation came within 10% of self-consistent runs for 56 of the 58 of those that had both."}, "notes": ["The anisotropy is for 0 K, and includes the dipolar energy. We haven't tested the orbital moments against measurements.", "An element's sites are numbered as they come in the structure.", "The remaining notes are on the crystal's structure and ground state.", "r²SCAN puts the magnetic metals Cr, Fe and Co too low in energy beside many of their compounds, so one that has been made can seem unstable, most of all where that element is among its competing phases.", "r²SCAN can give a metal moments that are too large, or that the real one lacks, and can choose the wrong order."], "caution": "The crystal's structure or ground state is in some doubt; see the notes after the results.", "values": {"anisotropy_constant_MJ_per_m3": 0.12, "anisotropy_energy_meV_per_magnetic_atom": 0.11, "easy_axis": "b", "hard_axis": "a", "direction_is_clear_of_the_k_point_error": true, "spin_magnetisation_T": 0.13, "orbital_moments_μB": {"spins along b": {"Sc1": -0.004, "Sc2": -0.004, "Fe": 0.065}, "spins along c": {"Sc1": -0.002, "Sc2": -0.005, "Fe": 0.066}}}, "structure": {"cell": {"a": 4.055, "b": 11.824, "c": 6.465}, "sites": [["Sc", "2a", 0, 0, 0], ["Sc", "4d", 0, 0.211, 0.3466], ["Fe", "2b", 0.5, 0, 0.3209], ["Ga", "2a", 0, 0, 0.542], ["Ga", "4e", 0.5, 0.1311, 0.6618], ["Ga", "4e", 0.5, 0.1574, 0.0605]], "relaxed_in": "r²SCAN", "starting_structure": "a guess, made by putting other elements into another crystal's structure, and relaxing or resizing it with learned potentials"}, "ground_state": {"method": "r²SCAN", "program": "dft", "energy_above_hull_meV_per_atom": 35, "magnetic_order": "ferromagnetic", "kind_of_order_is_decided_in_this_method": false}, "notes_on_the_results": {"notes": ["Spin–orbit coupling is added to the collinear state by second variation. In r²SCAN the spin moments within atomic spheres are Sc1 −0.07, Sc2 −0.10, Fe 2.38 μB.", "The easiest direction is b. Spins along c cost 0.114 meV per magnetic atom more, and along a, the hardest, 0.424. The barrier between the first two is K = 0.117 MJ/m³, to within about 0.042 from the k-points and how they are summed.", "In meV per magnetic atom, the energy along c less that along b is made of +0.118 from spin–orbit coupling in second variation with smearing, −0.002 from removing the smearing and −0.003 from the dipolar fields between the atoms (without a sample's shape). Half the change in each element's spin–orbit energy is Sc +0.007, Fe +0.094, Ga +0.014. That splits what two elements cause together equally between them, and would add up to the first part if second order were exact.", "Orbital moments are means over a site's atoms, projected on orthogonalised (Löwdin) atomic orbitals, in second variation, and positive where parallel to the atom's spin.", "The anisotropy field 2|K|/M would be 2.19 T and the hardness 2.85, but no field, magnetic hardness or energy product is given as a value where μ₀M is under 0.2 T.", "The dipolar part is summed over the spin density of the run without spin–orbit coupling. It leaves out each atom's field on itself, taking an atom to be all the points that lie nearest to it. With touching spheres as the atoms, it would be −0.002 meV per magnetic atom, in place of −0.003.", "In its projected form, r²SCAN sees the spin density only along the direction that is being tested, so a tilt of the spins away from that direction has no exchange field.", "The finest k-mesh has 2,400 points. The directions' energies are summed on it by tetrahedra, which have no smearing but converge more slowly with the k-mesh. The density, the spin and orbital moments and the elements' shares have a Gaussian smearing of 0.1 eV. The PAW data and the cutoff, of 561 eV, are the defaults of the DFT code.", "The remaining notes are on the crystal's structure and ground state.", "The magnetic order is undecided, since the lowest states are too close to rank with confidence."]}, "run_times": {"this_property": ["r²SCAN single point (9 atoms, 300 k-points, spin-polarised): 61 s on 4 vCPUs (Intel Xeon).", "NumPy and SciPy, dipolar sum over the spin density: 7 s on 4 vCPUs (Intel Xeon).", "r²SCAN single point with force-theorem magnetic anisotropy, continued from the converged state (9 atoms, 300 k-points, 2,400-point k-mesh for the non-self-consistent bands, spin-polarised): 9.9 min on 4 vCPUs (Intel Xeon).", "Together these used 44 vCPU-minutes."]}}